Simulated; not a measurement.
{"formula": "TlTbP2Se6", "space_group": "P2_1", "property": "lattice thermal conductivity", "of": {"temperature_K": 300}, "method": {"name": "the phonons' Boltzmann equation with three-phonon, four-phonon and isotope scattering, and wave-like tunnelling between branches, on forces from r²SCAN+rVV10", "program": "Our DFT code, phono3py 4.13 and FourPhonon 1.3, with our own scripts for the force constants", "known_error": "In our test of r²SCAN near 300 K on 44 crystals that are bonded in three dimensions, it lay typically 13% above single crystals' measured values and 50% above polycrystals', and one in ten was off by a factor of 2."}, "notes": ["The crystal is taken as perfectly ordered, and any mixing of its elements on one kind of site, as in a solid solution, would usually lower the conductivity, and greatly if their masses differ widely.", "The conductivity is a mean over directions, for the perfect lattice as it is at 0 K, whether or not that survives to this temperature.", "The force constants were fitted to the forces in 142 randomly displaced supercells, with Born charges found by perturbation theory in our DFT code with r²SCAN.", "The strongest bonds set the cubic forces' share, which says little of a loosely held atom.", "The carriers' medians are weighted by the heat that each mode carries, and that of the free path needn't be the product of the other two. These medians follow whichever modes still carry the heat, so more scattering can raise them.", "Branches are counted from the lowest at each wavevector.", "The phonons' mesh has 315 wavevectors, and a listed mode's share of the heat is that of all its equivalent wavevectors together. The modes nearest Γ also stand for the longer waves that the mesh misses, so their shares, and those of the lowest frequencies, depend on the mesh.", "Tunnelling between branches is in the conductivity, and is left out of the shares of the heat and of the medians.", "The 4f levels of Tb, which scatter phonons and hold heat in a real crystal, are left out.", "An element's sites are numbered in the order in which the structure lists them.", "Wavevectors q are in the reciprocal axes of the conventional cell.", "The vibrations are calculated without spin–orbit coupling, which can shift them with such heavy atoms.", "Our tests of these vibrations against measurement had no crystal with a partly filled 4f shell in the core.", "The remaining notes are on the crystal's structure and ground state.", "Tb is calculated as trivalent, with its 4f electrons held in the core, so their moment and levels are left out. Its PAW file is pslibrary's, regenerated with an added f projector that was set by agreement with VASP.", "The gap in r²SCAN+rVV10 is typically 20 to 30% too narrow, by our tests.", "The ground state's values with spin–orbit coupling are our DFT code's without it, plus the changes that VASP finds in r²SCAN, since our DFT code can't add it with our PAW files that hold 4f electrons in the core."], "values": {"conductivity_W_per_m_K": 0.69, "conductivity_by_axis_W_per_m_K": {"a": 0.78, "b": 0.83, "c": 0.48}, "isotopically_pure_conductivity_W_per_m_K": 0.7, "conductivity_in_100_nm_grains_W_per_m_K": 0.5, "conductivity_by_axis_within_one_100_nm_grain_W_per_m_K": {"a": 0.56, "b": 0.61, "c": 0.34}, "frequency_below_which_heat_is_carried_in_100_nm_grains_cm-1": {"50%": 24, "90%": 67}, "percent_of_heat_by_the_lowest_three_branches_in_100_nm_grains": 74, "lattice_thermal_diffusivity_mm2_per_s": 0.47, "isochoric_heat_capacity_MJ_per_m3_K": 1.47, "heat_carriers": {"median_free_path_nm": 37, "median_speed_km_per_s": 1.5, "median_lifetime_ps": 21, "percent_of_heat_capacity_that_carries_half_the_heat": 0.33}, "frequency_below_which_heat_is_carried_cm-1": {"50%": 19, "90%": 55}, "percent_of_heat_by_frequency_cm-1": {"0 to 10": 6, "10 to 20": 46, "20 to 30": 27, "30 to 40": 4, "40 to 50": 4, "50 to 60": 4, "60 to 70": 2, "70 to 80": 1, "80 to 90": 1, "over 90": 5}, "percent_of_heat_by_branch": {"1": 29, "2": 28, "3": 25, "4": 1, "5": 1, "6": 1, "7 to 60": 16}, "modes_that_carry_the_most_heat": [{"branch": 3, "at": "q = (1/9, 0, 0)", "equivalent_wavevectors": 2, "frequency_cm-1": 17, "speed_km_per_s": 2.9, "lifetime_ps": 49, "percent_of_heat": 5.3}, {"branch": 3, "at": "q = (0, 1/7, 0)", "equivalent_wavevectors": 2, "frequency_cm-1": 18, "speed_km_per_s": 2.5, "lifetime_ps": 48, "percent_of_heat": 5.0}, {"branch": 3, "at": "q = (0, 0, 1/5)", "equivalent_wavevectors": 2, "frequency_cm-1": 17, "speed_km_per_s": 2.4, "lifetime_ps": 35, "percent_of_heat": 3.5}, {"branch": 2, "at": "q = (1/9, 0, 0)", "equivalent_wavevectors": 2, "frequency_cm-1": 10, "speed_km_per_s": 1.7, "lifetime_ps": 84, "percent_of_heat": 3.3}, {"branch": 1, "at": "q = (0, 1/7, 0)", "equivalent_wavevectors": 2, "frequency_cm-1": 11, "speed_km_per_s": 1.7, "lifetime_ps": 64, "percent_of_heat": 3.0}, {"branch": 3, "at": "q = (1/9, 1/7, 0)", "equivalent_wavevectors": 4, "frequency_cm-1": 25, "speed_km_per_s": 2.5, "lifetime_ps": 17, "percent_of_heat": 2.8}, {"branch": 1, "at": "q = (1/9, 1/7, 0)", "equivalent_wavevectors": 4, "frequency_cm-1": 13, "speed_km_per_s": 1.4, "lifetime_ps": 50, "percent_of_heat": 2.6}, {"branch": 2, "at": "q = (1/9, 1/7, 0)", "equivalent_wavevectors": 4, "frequency_cm-1": 15, "speed_km_per_s": 1.8, "lifetime_ps": 31, "percent_of_heat": 2.6}], "heat_capacity_weighted_anharmonic_linewidth_percent_of_frequency": 2.2, "cubic_forces_at_classical_thermal_displacements_percent_of_harmonic": 17, "four_phonon_percent_of_heat_carrying_phonons_scattering": 11, "tunnelling_percent_of_conductivity": 13}, "structure": {"cell": {"a": 6.761, "b": 7.54, "c": 10.163, "beta": 90.83}, "sites": [["Tl", "2a", 0.1824, 0, 0.4916], ["Tb", "2a", 0.2862, 0.7779, 0.9981], ["P", "2a", 0.1865, 0.2865, 0.8225], ["P", "2a", 0.3125, 0.5065, 0.7012], ["Se", "2a", 0.0917, 0.6915, 0.2601], ["Se", "2a", 0.0993, 0.7178, 0.7297], ["Se", "2a", 0.129, 0.4113, 0.0164], ["Se", "2a", 0.3517, 0.411, 0.5057], ["Se", "2a", 0.425, 0.0859, 0.8275], ["Se", "2a", 0.4267, 0.0875, 0.1752]], "relaxed_in": "r²SCAN+rVV10", "starting_structure": "a calculated one from the Materials Project"}, "ground_state": {"method": "r²SCAN+rVV10", "program": "our DFT code", "energy_above_hull_meV_per_atom": 0, "magnetic_order_without_4f_moments": "none"}, "notes_on_the_results": {"notes": ["The conductivity would be 12% higher without four-phonon scattering, and unchanged in the relaxation-time approximation.", "Our own correction for the longest sound waves, which phono3py's mesh samples poorly, gives 18% of the conductivity.", "The grains' walls are taken to scatter every phonon. The conductivity in grains includes 0.09 W/(m K) of tunnelling, which was calculated again with the walls' scattering added to the modes' widths. The values by axis within one grain include tunnelling.", "Tunnelling isn't calculated again for the mean values without four-phonon scattering and with one isotope of each element, but is held at 0.09 W/(m K).", "By the fitted force constants, the lowest optical mode at Γ is 34 cm⁻¹, with 76% of its kinetic energy on Tl and 20% on Se (13% on Se4); and the lowest mode of the waves that double the cell, at q = (0, 0, 1/2), is 20 cm⁻¹, moving the atoms mostly along a, with 54% of its kinetic energy on Se (11% on Se2 and 10% on Se5), 23% on Tb and 16% on Tl. Under 40 cm⁻¹ the fit can be off by tens of cm⁻¹, and can hide a weak instability. A mode can be low because its atoms are heavy, so these shares needn't show which atom is held most loosely.", "A separate calculation of its harmonic spectrum, by frozen waves, found no imaginary mode at its own wavevectors."]}, "run_times": {"this_property": ["Drawing of randomly displaced supercells: 5 s on 4 vCPUs (Intel Xeon).", "Our DFT code, r²SCAN+rVV10 single point, 146 runs: from 18 s (60 atoms, 6 k-points) to 2.6 min (100 atoms, 6 k-points) on 16 vCPUs, summing to 2.5 h.", "Our DFT code, r²SCAN DFPT permittivity and Born charges with their ground state (20 atoms, 36 k-points, 4×4×4 k-mesh for the field's response in a reduced basis): 7.8 min on 16 vCPUs (Intel Xeon).", "phono3py and FourPhonon, phonon Boltzmann transport with three-phonon scattering and randomly sampled four-phonon processes, after a fit of force constants to given forces (20 atoms, 315 three-phonon q-points): 11 min on 16 vCPUs (AMD EPYC).", "Together these used 44 vCPU-hours."]}}